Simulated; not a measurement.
{"formula": "YMgZn", "space_group": "Pnma", "property": "electric field gradients and quadrupole couplings", "method": {"name": "r²SCAN", "program": "dft", "known_error": "In our tests on 74 crystals, 83 quadrupole couplings of various elements lay typically 10% from the measured ones, and within 25% four times in five, though small ones can be far off."}, "notes": ["The gradients are for atoms at rest. Vzz is the tensor's principal value of largest size. A coupling is the size of eQVzz/h, for the isotope's tabulated quadrupole moment Q (Stone, IAEA, INDC(NDS)-0833, 2021)."], "caution": "Some of these results are doubtful; see the notes after them.", "structure": {"cell": {"a": 6.107, "b": 4.924, "c": 8.865}, "sites": [["Y", "4c", 0.2012, 0.25, 0.0789], ["Mg", "4c", 0.0168, 0.25, 0.7237], ["Zn", "4c", 0.2027, 0.25, 0.4094]], "relaxed_in": "r²SCAN", "starting_structure": "a calculated one from the Open Quantum Materials Database"}, "values": {"sites": {"Y": {"Vzz_1e21_V_per_m2": -2.29, "asymmetry": 0.08}, "Mg": {"Vzz_1e21_V_per_m2": 0.38, "asymmetry": 0.56, "isotope": "25Mg", "quadrupole_coupling_size_MHz": 1.84, "highest_NQR_line_MHz": 0.522}, "Zn": {"Vzz_1e21_V_per_m2": -1.2, "asymmetry": 1.0, "isotope": "67Zn", "quadrupole_coupling_size_MHz": 3.55, "highest_NQR_line_MHz": 0.939}}}, "ground_state": {"method": "r²SCAN", "program": "dft", "energy_above_hull_meV_per_atom": 11, "magnetic_order": "none"}, "notes_on_the_results": {"notes": ["At Y and Mg, a coarser mesh of k-points may change the gradient by up to a quarter, or by 0.04 × 10²¹ V/m² where it is small.", "Where the asymmetry is near 1, Vzz's sign and axis say little.", "The remaining notes are on the crystal's structure and ground state.", "The crystal lies 11 meV per atom above another structure of this formula, one from the Materials Project in space group P-62m."]}, "run_times": {"this_property": ["r²SCAN single point with electric field gradients, 2 runs (12 atoms): 8 s (336 k-points) and 16 s (720 k-points) on 16 vCPUs (AMD EPYC)."]}}